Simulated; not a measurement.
{"formula": "Ca2BiMnO6", "space_group": "C2/m", "property": "band gap", "method": {"name": "HSE06, without phonons or spin–orbit coupling", "program": "dft", "known_error": "In our tests on 44 magnetic insulators of 3d metals, HSE06 missed the measured gap, mostly an edge of absorption, by 0.7 eV on average, and was usually too wide."}, "notes": ["Whether the gap is direct is judged in the zone of the magnetic cell, which is twice as large as the crystal's primitive cell and folds its bands.", "Spin–orbit coupling, which is left out, may narrow or close this gap.", "In our tests on 266 insulators with bismuth, it took 0.45 eV off the gap in the median, and up to 1.7.", "HSE06 with spin–orbit coupling isn't set up here for magnets.", "The remaining notes are on the crystal's structure and ground state.", "r²SCAN+U can choose the wrong magnetic order, or give one to a crystal that really has none."], "structure": {"cell": {"a": 9.705, "b": 5.527, "c": 5.527, "beta": 121.73}, "sites": [["Ca", "4i", 0.244, 0, 0.7151], ["Bi", "2a", 0, 0, 0], ["Mn", "2d", 0, 0.5, 0.5], ["O", "4i", 0.2418, 0, 0.1314], ["O", "8j", 0.0644, 0.2594, 0.3277]], "relaxed_in": "r²SCAN+U (U = 1.7 eV on Mn)", "starting_structure": "a calculated one from the Alexandria database"}, "values": {"band_gap_eV": 1.68, "gap_type": "indirect", "least_direct_gap_eV": 1.82, "band_gap_with_spin_orbit_eV": null, "sizes_of_the_largest_moments_within_atomic_spheres_μB": {"Mn": 3.29}}, "ground_state": {"method": "r²SCAN+U", "program": "dft", "energy_above_hull_meV_per_atom": 80, "band_gap_eV": 0.74, "band_gap_with_spin_orbit_eV": 0.75, "magnetic_order": "antiferromagnetic"}, "notes_on_the_results": {"notes": ["The remaining notes are on the crystal's structure and ground state.", "Another structure of this formula, one from OQMD in space group Cmc2_1, lies 36 meV per atom below the crystal."]}, "run_times": {"this_property": ["HSE06 single point with band energies (20 atoms, 36 k-points, bands at 7 k-points, spin-polarised): 30 s on 16 vCPUs (AMD EPYC)."]}}